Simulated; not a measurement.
{"formula": "Hg2MoO4", "space_group": "C2/c", "property": "Seebeck coefficient against doping and temperature", "of": {"carriers": "holes"}, "method": {"name": "Boltzmann equation at a constant relaxation time, on HSE06's bands with spin–orbit coupling, as our own script fitted them to its levels and r²SCAN's", "program": "The DFT code and BoltzTraP2 26.3.1", "known_error": "In our only tests with gaps over 1 eV in r²SCAN, on three oxides and TiCoSb, whose gaps reach 2.2 eV, it fell short of all 14 measured coefficients, typically by a third."}, "notes": ["BoltzTraP2 interpolated the bands from 577 k-points that symmetry leaves distinct, and misses further points near the edges by about 3 meV.", "Each mass is that of one parabolic band with as many holes and the same conductivity or Seebeck coefficient.", "The values without an axis are for grains of all orientations side by side. In so low a symmetry the axes are the conductivity's principal ones, which are found anew at each doping and temperature.", "While one sign of carrier conducts, the coefficient depends on how the relaxation time changes with energy, and not on its length. The second set of values has scattering in proportion to the density of states, which in doped crystals missed measurements by more, nearly always falling short, and sometimes had the wrong sign.", "Doping only moves the Fermi level in the static crystal's bands, which is crude at 10²¹ per cm³. Phonon drag and polarons are left out, and whether the crystal can be so doped or so heated isn't calculated.", "The remaining notes are on the crystal's structure and ground state.", "The gap in r²SCAN+rVV10 is typically 20 to 30% too narrow, by our tests."], "structure": {"cell": {"a": 8.694, "b": 11.555, "c": 4.885, "beta": 114.48}, "sites": [["Hg", "8f", 0.1403, 0.1075, 0.4822], ["Mo", "4e", 0, 0.6016, 0.25], ["O", "8f", 0.1345, 0.451, 0.1444], ["O", "8f", 0.1433, 0.305, 0.6983]], "relaxed_in": "r²SCAN+rVV10", "starting_structure": "a calculated one from the Materials Project"}, "values": {"net_doping_per_cm3": [1e+18, 1e+19, 1e+20, 1e+21], "seebeck_coefficient_microvolt_per_K": {"300 K": [511, 316, 148, 70], "600 K": [642, 444, 258, 111], "900 K": [707, 509, 315, 138]}, "seebeck_coefficient_with_scattering_by_density_of_states_microvolt_per_K": {"300 K": [443, 248, 75, 14], "600 K": [544, 347, 159, 47], "900 K": [616, 419, 226, 83]}, "seebeck_coefficient_by_axis_microvolt_per_K": {"best conducting": {"300 K": [514, 319, 152, 72], "600 K": [646, 449, 262, 113], "900 K": [710, 512, 317, 138]}, "second": {"300 K": [502, 307, 137, 72], "600 K": [627, 430, 244, 113], "900 K": [697, 499, 306, 140]}, "third": {"300 K": [512, 317, 150, 64], "600 K": [645, 448, 261, 105], "900 K": [710, 512, 318, 134]}}, "conductivity_over_relaxation_time_1e18_per_ohm_m_s": {"300 K": [0.042, 0.42, 3.8, 24], "600 K": [0.031, 0.31, 2.9, 22], "900 K": [0.025, 0.24, 2.4, 19]}, "conductivity_over_relaxation_time_by_axis_1e18_per_ohm_m_s": {"best conducting": {"300 K": [0.07, 0.69, 6.4, 43], "600 K": [0.054, 0.53, 5.1, 39], "900 K": [0.043, 0.43, 4.2, 34]}, "second": {"300 K": [0.031, 0.31, 2.7, 15], "600 K": [0.021, 0.21, 1.9, 14], "900 K": [0.016, 0.16, 1.5, 12]}, "third": {"300 K": [0.025, 0.25, 2.3, 14], "600 K": [0.019, 0.19, 1.8, 13], "900 K": [0.015, 0.15, 1.5, 12]}}, "fermi_level_below_the_valence_band_top_eV": {"300 K": [-0.09, -0.03, 0.05, 0.19], "600 K": [-0.25, -0.13, 0.0, 0.17], "900 K": [-0.44, -0.26, -0.08, 0.14]}, "conductivity_mass_in_electron_masses": {"300 K": [0.67, 0.68, 0.74, 1.2], "600 K": [0.9, 0.91, 0.96, 1.3], "900 K": [1.1, 1.2, 1.2, 1.5]}, "seebeck_mass_in_electron_masses": {"300 K": [1.1, 1.2, 1.3, 2.4], "600 K": [1.6, 1.6, 1.7, 2.0], "900 K": [1.7, 1.7, 1.8, 1.8]}, "highest_power_factor_over_relaxation_time_1e10_W_per_m_K2_s": {"300 K": 12, "600 K": 29, "900 K": 39}, "doping_at_that_power_factor_per_cm3": {"300 K": 7e+20, "600 K": 6e+20, "900 K": 6e+20}, "seebeck_coefficient_at_that_power_factor_microvolt_per_K": {"300 K": 81, "600 K": 143, "900 K": 172}, "with_a_coefficient_of_at_least_100_microvolt_per_K": {"highest_power_factor_over_relaxation_time_1e10_W_per_m_K2_s": {"300 K": 11}, "doping_at_that_power_factor_per_cm3": {"300 K": 3e+20}, "seebeck_coefficient_at_that_power_factor_microvolt_per_K": {"300 K": 100}}, "gap_of_these_bands_eV": 2.46}, "ground_state": {"method": "r²SCAN+rVV10", "program": "dft", "energy_above_hull_meV_per_atom": 0, "magnetic_order": "none"}, "notes_on_the_results": {"notes": ["The bands are r²SCAN's, corrected by a fit to HSE06's own levels at 41 k-points. Near the edges the fit misses a point that is left out of it by about 8 meV, on average.", "The bands have a gap of 2.46 eV, against a gap of 1.90 eV in r²SCAN with spin–orbit coupling.", "Within 0.3 eV of their top, the valence bands have maxima at a point near k = (0.42, 0.02, −0.29) (2 valleys) and at a point near k = (0.23, 1, −0.02) (2 valleys, 0.14 eV lower). Here k is in the reciprocal axes of the conventional cell. Valleys with a barrier of under 15 meV between them count as one.", "The highest power factor is sought among the dopings of 10¹⁷ to 10²¹ per cm³ that give the coefficient the carriers' own sign, and leave the Fermi level within 0.5 eV of the gap. At 300 K its coefficient is under 100 μV/K in size, so the carriers' own conduction of heat would leave a poor thermoelectric."]}, "run_times": {"this_property": ["r²SCAN single point (14 atoms, 45 k-points): 12 s on 4 vCPUs (Intel Xeon).", "r²SCAN single point (14 atoms, 200 k-points): 9 s on 16 vCPUs (AMD EPYC).", "r²SCAN single point with band energies (14 atoms, 45 k-points, bands at 95 k-points): 9 s on 16 vCPUs (AMD EPYC).", "r²SCAN single point with band energies, 4 runs (14 atoms, 45 k-points): from 11 s (bands at 32 k-points) to 21 s (bands at 43 k-points) on 4 vCPUs, summing to 67 s.", "r²SCAN+SOC single point with band energies, 10 runs (14 atoms, 45 k-points): from 12 s (bands at 11 k-points) to 35 s (bands at 88 k-points) on 16 vCPUs (AMD EPYC), summing to 4.3 min.", "Gaussian-process model of a hybrid's correction to the bands, 3 runs: 2 s each on 4 vCPUs, summing to 6 s.", "HSE06+SOC single point with band energies, 3 runs (14 atoms, 24 k-points, light settings): from 96 s to 2.3 min (both of those: bands at 9 k-points) on 16 vCPUs (AMD EPYC), summing to 5.5 min.", "BoltzTraP2, band interpolation and Boltzmann transport (14 atoms, 6 bands, 577 irreducible k-points): 6 s on 4 vCPUs (Intel Xeon).", "BoltzTraP2, band interpolation and search for valleys (14 atoms, 6 bands, 577 irreducible k-points): 5 s on 4 vCPUs (Intel Xeon).", "Together these used 2.8 vCPU-hours."]}}